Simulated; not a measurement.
{"formula": "Ti2NbGa2", "space_group": "P4/mbm", "property": "electric field gradients and quadrupole couplings", "method": {"name": "r²SCAN", "program": "dft", "known_error": "In our tests on 74 crystals, none a known magnet or with a U, 83 quadrupole couplings lay typically 10% from the measured ones, but small ones can be far off, and in four salts with nearly degenerate d orbitals Fe's Mössbauer splittings were mostly 1.6 to 3 times too large."}, "notes": ["The gradients are for atoms at rest. Vzz is the tensor's principal value of largest size. A coupling is the size of eQVzz/h, for the isotope's tabulated quadrupole moment Q (Stone, IAEA, INDC(NDS)-0833, 2021).", "The gradients are those of the magnetic state, whose order, uneven filling of the orbitals or slight distortion can give a site a gradient or an asymmetry that the structure's symmetry forbids. Where it makes a site's atoms differ, the largest is given. An NQR line leaves out the hyperfine field of that order, which would split it."], "caution": "Some of these results are doubtful; see the notes after them.", "values": {"sites": {"Ti": {"Vzz_1e21_V_per_m2": -1.7, "asymmetry": 0.3, "isotope": "49Ti", "quadrupole_coupling_size_MHz": 10.1, "highest_NQR_line_MHz": 2.15}, "Nb": {"Vzz_1e21_V_per_m2": 4.6, "asymmetry": 0.0, "isotope": "93Nb", "quadrupole_coupling_size_MHz": 35.6, "highest_NQR_line_MHz": 5.94}, "Ga": {"Vzz_1e21_V_per_m2": 4.96, "asymmetry": 0.95, "Vzz_axis": "along c", "isotope": "69Ga", "quadrupole_coupling_size_MHz": 20.5, "highest_NQR_line_MHz": 11.7}}}, "structure": {"cell": {"a": 6.999, "c": 3.337}, "sites": [["Ti", "4g", 0.1766, 0.6766, 0], ["Nb", "2b", 0, 0, 0.5], ["Ga", "4h", 0.3748, 0.8748, 0.5]], "relaxed_in": "r²SCAN", "starting_structure": "a calculated one from the Alexandria database"}, "ground_state": {"method": "r²SCAN", "program": "dft", "energy_above_hull_meV_per_atom": 60, "magnetic_order": "antiferromagnetic", "kind_of_order_is_decided_in_this_method": false}, "notes_on_the_results": {"notes": ["By Löwdin's projections, Ga's p orbital along the axis of Vzz holds 0.83 electrons, and the two across it 0.91 each on average. These counts move charge from anions to cations, so they compare only between sites with like neighbours, and to about 0.03 electron. In our tests an imbalance of under 0.2 electron followed the gradient poorly.", "At Ti and Nb, a coarser mesh of k-points may change the gradient by up to a quarter, or by 0.04 × 10²¹ V/m² where it is small.", "Where the asymmetry is near 1, Vzz's sign and axis say little.", "The remaining notes are on the crystal's structure and ground state.", "The magnetic order is undecided, since the lowest states are too close to rank with confidence. DFT often gives a metal weak moments that the real one lacks, so this one's may not be real."]}, "run_times": {"this_property": ["r²SCAN single point with electric field gradients, 2 runs (20 atoms, spin-polarised): 35 s (250 k-points) and 80 s (588 k-points) on 16 vCPUs (AMD EPYC).", "r²SCAN single point (20 atoms, 250 k-points, spin-polarised): 62 s on 16 vCPUs (AMD EPYC).", "Together these used 47 vCPU-minutes."]}}